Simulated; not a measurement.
{"series": "Core levels after adsorption of ammonia and the primary amines, RNH2, on Ir(111), with a quarter layer of O in fcc hollows (2×2)", "what_changes": "the group R", "about": "These values are gathered from the members' own records, and the series may have further members that aren't given here. A pair of members is compared in the methods that have both. The methods disagree on it if two put it in opposite orders, each by more than any stated margin, and it's otherwise too close to tell if one is within that margin. Signs are counted likewise. A percentage is null where the mean size is within the margin. Agreement between methods doesn't show that they're right.", "quantities": [{"quantity": "N 1s binding energy from the Fermi level, in eV", "methods_and_checks": ["Plane-wave PAW DFT in VASP 6.6.1, as the difference of total energies with and without a core hole, corrected on a surface for the hole's periodic images. Each functional takes the same structure, which r²SCAN+rVV10 in our DFT code relaxed, mostly from a learned potential's proposal. Each element's binding energies are tied to one measured line, so the functionals' agreement on their size shows little, and it's their changes between members that test them. The runs have a frozen core, and on our test molecules r²SCAN's 2p shifts of Al, Si, P and S were on average 6 to 7% larger than all-electron PySCF's, by up to 0.6 eV, and some metals' were off by as large a share or more. A small shift whose initial- and final-state parts nearly cancel can be off by a larger one. A member with unlike atoms of an element gives the sort that its note names. Unless the quantity names an element, that atom can be of another element from one member to the next, as the one that binds comes first. Outside metals each face has its own zero, its vacuum level, so a change of binding energy between faces includes that of their potentials, and spectra wouldn't show it as it stands. Members can differ in their site and coverage, and their own records have the known errors."], "members": [{"member": "NH3", "note": "1s of N in NH3, bonded to 3 H, and to Ir of the surface", "r²SCAN": 400.2, "RPBE": 400.26, "PBEsol": 400.19}, {"member": "MeNH2", "note": "1s of N in MeNH2, bonded to 2 H and C, and to Ir of the surface; its sort is unchecked against measurements", "r²SCAN": 399.84, "RPBE": 399.93, "PBEsol": 399.91}, {"member": "tBuNH2", "note": "1s of N in tBuNH2, bonded to 2 H and C, and to Ir of the surface; its sort is unchecked against measurements", "r²SCAN": 399.25, "RPBE": 399.34, "PBEsol": 399.33}, {"member": "aniline", "note": "1s of N in aniline, bonded to 2 H and C, and to Ir of the surface; its sort is unchecked against measurements", "r²SCAN": 400.31, "RPBE": 400.34, "PBEsol": 400.36}], "agreement": {"margin": 0.1, "all methods": {"on_each_member's_sign": {"agree": 4, "disagree": 0}, "on_each_pair's_order": {"agree": 5, "disagree": 0, "too_close_to_tell": 1}}, "RPBE against r²SCAN": {"on_each_member's_sign": {"agree": 4, "disagree": 0}, "on_each_pair's_order": {"agree": 5, "disagree": 0, "too_close_to_tell": 1}, "mean_difference": 0.0675, "mean_absolute_difference_as_percent_of_the_mean_size": 0.0, "mean_absolute_difference_in_changes_between_members_as_percent_of_their_mean_size": 5.9}, "PBEsol against r²SCAN": {"on_each_member's_sign": {"agree": 4, "disagree": 0}, "on_each_pair's_order": {"agree": 6, "disagree": 0}, "mean_difference": 0.0475, "mean_absolute_difference_as_percent_of_the_mean_size": 0.0, "mean_absolute_difference_in_changes_between_members_as_percent_of_their_mean_size": 8.2}}}, {"quantity": "shift of the named atom's line from the free molecule's, in eV", "methods_and_checks": ["Plane-wave PAW DFT in VASP 6.6.1, as the difference of total energies with and without a core hole, corrected on a surface for the hole's periodic images. Each functional takes the same structure, which r²SCAN+rVV10 in our DFT code relaxed, mostly from a learned potential's proposal. Each element's binding energies are tied to one measured line, so the functionals' agreement on their size shows little, and it's their changes between members that test them. The runs have a frozen core, and on our test molecules r²SCAN's 2p shifts of Al, Si, P and S were on average 6 to 7% larger than all-electron PySCF's, by up to 0.6 eV, and some metals' were off by as large a share or more. A small shift whose initial- and final-state parts nearly cancel can be off by a larger one. A member with unlike atoms of an element gives the sort that its note names. Unless the quantity names an element, that atom can be of another element from one member to the next, as the one that binds comes first. Outside metals each face has its own zero, its vacuum level, so a change of binding energy between faces includes that of their potentials, and spectra wouldn't show it as it stands. Members can differ in their site and coverage, and their own records have the known errors."], "members": [{"member": "NH3", "note": "1s of N in NH3, bonded to 3 H, and to Ir of the surface; counted from free NH3's N bonded to 3 H", "r²SCAN": 0.39, "RPBE": 0.21, "PBEsol": 0.4}, {"member": "MeNH2", "note": "1s of N in MeNH2, bonded to 2 H and C, and to Ir of the surface; counted from free MeNH2's N bonded to 2 H and C; its sort is unchecked against measurements", "r²SCAN": 0.46, "RPBE": 0.32, "PBEsol": 0.5}, {"member": "tBuNH2", "note": "1s of N in tBuNH2, bonded to 2 H and C, and to Ir of the surface; counted from free tBuNH2's N bonded to 2 H and C; its sort is unchecked against measurements", "r²SCAN": 0.43, "RPBE": 0.32, "PBEsol": 0.48}, {"member": "aniline", "note": "1s of N in aniline, bonded to 2 H and C, and to Ir of the surface; counted from free aniline's N bonded to 2 H and C; its sort is unchecked against measurements", "r²SCAN": 0.74, "RPBE": 0.6, "PBEsol": 0.79}], "agreement": {"margin": 0.1, "all methods": {"on_each_member's_sign": {"agree": 4, "disagree": 0}, "on_each_pair's_order": {"agree": 3, "disagree": 0, "too_close_to_tell": 3}}, "RPBE against r²SCAN": {"on_each_member's_sign": {"agree": 4, "disagree": 0}, "on_each_pair's_order": {"agree": 3, "disagree": 0, "too_close_to_tell": 3}, "mean_difference": -0.143, "mean_absolute_difference_as_percent_of_the_mean_size": 28.2, "mean_absolute_difference_in_changes_between_members_as_percent_of_their_mean_size": 19.4}, "PBEsol against r²SCAN": {"on_each_member's_sign": {"agree": 4, "disagree": 0}, "on_each_pair's_order": {"agree": 3, "disagree": 0, "too_close_to_tell": 3}, "mean_difference": 0.0375, "mean_absolute_difference_as_percent_of_the_mean_size": 7.4, "mean_absolute_difference_in_changes_between_members_as_percent_of_their_mean_size": 12.0}}}, {"quantity": "shift from the substrate's own line, of a surface atom that the species has changed, in eV", "methods_and_checks": ["Plane-wave PAW DFT in VASP 6.6.1, as the difference of total energies with and without a core hole, corrected on a surface for the hole's periodic images. Each functional takes the same structure, which r²SCAN+rVV10 in our DFT code relaxed, mostly from a learned potential's proposal. Each element's binding energies are tied to one measured line, so the functionals' agreement on their size shows little, and it's their changes between members that test them. The runs have a frozen core, and on our test molecules r²SCAN's 2p shifts of Al, Si, P and S were on average 6 to 7% larger than all-electron PySCF's, by up to 0.6 eV, and some metals' were off by as large a share or more. A small shift whose initial- and final-state parts nearly cancel can be off by a larger one. A member with unlike atoms of an element gives the sort that its note names. Unless the quantity names an element, that atom can be of another element from one member to the next, as the one that binds comes first. Outside metals each face has its own zero, its vacuum level, so a change of binding energy between faces includes that of their potentials, and spectra wouldn't show it as it stands. Members can differ in their site and coverage, and their own records have the known errors."], "members": [{"member": "NH3", "note": "4f7/2 of surface Ir bonded to 9 Ir, and to N of the species", "r²SCAN": -0.24, "RPBE": -0.24, "PBEsol": -0.23}, {"member": "MeNH2", "note": "4f7/2 of surface Ir bonded to 9 Ir, and to N of the species; its sort is unchecked against measurements", "r²SCAN": -0.26, "RPBE": -0.27, "PBEsol": -0.26}, {"member": "tBuNH2", "note": "4f7/2 of surface Ir bonded to 9 Ir, and to N of the species; its sort is unchecked against measurements", "r²SCAN": -0.33, "RPBE": -0.33, "PBEsol": -0.31}, {"member": "aniline", "note": "4f7/2 of surface Ir bonded to 9 Ir, and to C of the species; its sort is unchecked against measurements", "r²SCAN": -0.43, "RPBE": -0.41, "PBEsol": -0.41}], "agreement": {"margin": 0.1, "all methods": {"on_each_member's_sign": {"agree": 4, "disagree": 0}, "on_each_pair's_order": {"agree": 2, "disagree": 0, "too_close_to_tell": 4}}, "RPBE against r²SCAN": {"on_each_member's_sign": {"agree": 4, "disagree": 0}, "on_each_pair's_order": {"agree": 2, "disagree": 0, "too_close_to_tell": 4}, "mean_difference": 0.0025, "mean_absolute_difference_as_percent_of_the_mean_size": 2.4, "mean_absolute_difference_in_changes_between_members_as_percent_of_their_mean_size": 14.1}, "PBEsol against r²SCAN": {"on_each_member's_sign": {"agree": 4, "disagree": 0}, "on_each_pair's_order": {"agree": 2, "disagree": 0, "too_close_to_tell": 4}, "mean_difference": 0.0125, "mean_absolute_difference_as_percent_of_the_mean_size": 4.0, "mean_absolute_difference_in_changes_between_members_as_percent_of_their_mean_size": 10.9}}}, {"quantity": "C 1s binding energy from the Fermi level, in eV", "methods_and_checks": ["Plane-wave PAW DFT in VASP 6.6.1, as the difference of total energies with and without a core hole, corrected on a surface for the hole's periodic images. Each functional takes the same structure, which r²SCAN+rVV10 in our DFT code relaxed, mostly from a learned potential's proposal. Each element's binding energies are tied to one measured line, so the functionals' agreement on their size shows little, and it's their changes between members that test them. The runs have a frozen core, and on our test molecules r²SCAN's 2p shifts of Al, Si, P and S were on average 6 to 7% larger than all-electron PySCF's, by up to 0.6 eV, and some metals' were off by as large a share or more. A small shift whose initial- and final-state parts nearly cancel can be off by a larger one. A member with unlike atoms of an element gives the sort that its note names. Unless the quantity names an element, that atom can be of another element from one member to the next, as the one that binds comes first. Outside metals each face has its own zero, its vacuum level, so a change of binding energy between faces includes that of their potentials, and spectra wouldn't show it as it stands. Members can differ in their site and coverage, and their own records have the known errors."], "members": [{"member": "MeNH2", "note": "1s of C in MeNH2, bonded to 3 H and N; its sort is unchecked against measurements", "r²SCAN": 285.49, "RPBE": 285.57, "PBEsol": 285.46}, {"member": "tBuNH2", "note": "1s of C in tBuNH2, bonded to N and 3 C; its sort is unchecked against measurements", "r²SCAN": 285.81, "RPBE": 285.9, "PBEsol": 285.91}, {"member": "aniline", "note": "1s of C in aniline, bonded to H and 2 C, and to Ir of the surface; its sort is unchecked against measurements", "r²SCAN": 284.31, "RPBE": 284.38, "PBEsol": 284.47}], "agreement": {"margin": 0.1, "all methods": {"on_each_member's_sign": {"agree": 3, "disagree": 0}, "on_each_pair's_order": {"agree": 3, "disagree": 0}}, "RPBE against r²SCAN": {"on_each_member's_sign": {"agree": 3, "disagree": 0}, "on_each_pair's_order": {"agree": 3, "disagree": 0}, "mean_difference": 0.08, "mean_absolute_difference_as_percent_of_the_mean_size": 0.0, "mean_absolute_difference_in_changes_between_members_as_percent_of_their_mean_size": 1.3}, "PBEsol against r²SCAN": {"on_each_member's_sign": {"agree": 3, "disagree": 0}, "on_each_pair's_order": {"agree": 3, "disagree": 0}, "mean_difference": 0.0767, "mean_absolute_difference_as_percent_of_the_mean_size": 0.0, "mean_absolute_difference_in_changes_between_members_as_percent_of_their_mean_size": 12.7}}}]}